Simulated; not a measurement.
{"formula": "Cs2PtI2Br4", "space_group": "I4/mmm", "property": "Bader charges", "method": {"name": "r²SCAN+rVV10, with Bader's analysis of the density", "program": "our DFT code", "known_error": "In our tests on over 100 crystals, our DFT code's and VASP's mean charges of an element differed by 0.01 e in the median, and by about 0.3 e at most, in perchlorates, where our DFT code's match a calculation with all the electrons."}, "notes": ["A Bader charge is not an oxidation state: in a salt it's usually smaller, and in an alloy it also counts how the atoms share the space.", "Our own script averages the atoms' charges, and gives any maximum of the density on a bond between two like atoms of a non-metal or metalloid to those atoms.", "The values leave out spin–orbit coupling.", "The remaining notes are on the crystal's structure and ground state.", "With spin–orbit coupling a gap in r²SCAN+rVV10 is usually too narrow, so it needn't be nearer the real one than the gap without."], "caution": "The crystal's structure or ground state is in some doubt; see the notes after the results.", "structure": {"cell": {"a": 7.903, "c": 10.229}, "sites": [["Cs", "4d", 0, 0.5, 0.25], ["Pt", "2a", 0, 0, 0], ["I", "4e", 0, 0, 0.2627], ["Br", "8h", 0.2231, 0.2231, 0]], "relaxed_in": "r²SCAN+rVV10", "starting_structure": "a calculated one from the Alexandria database"}, "values": {"mean_charges_e": {"Cs": 0.84, "Pt": 0.5, "I": -0.25, "Br": -0.42}, "mean_basin_volumes_Å3": {"Cs": 37.0, "Pt": 16.9, "I": 43.7, "Br": 35.3}}, "ground_state": {"method": "r²SCAN+rVV10", "program": "our DFT code", "energy_above_hull_meV_per_atom": 5, "magnetic_order": "none"}, "notes_on_the_results": {"notes": ["The remaining notes are on the crystal's structure and ground state.", "In our tests on compounds of Rh, Ir, Pd, Pt or Au with oxygen or a halogen, so narrow a gap in r²SCAN+rVV10 was typically 45 to 65% narrower than HSE06's, which may itself be too wide."]}, "run_times": {"this_property": ["Our DFT code, r²SCAN+rVV10 single point with Bader charges (9 atoms, 5×5×5 k-mesh): 29 s on 4 vCPUs (Intel Xeon)."]}}